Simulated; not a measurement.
{"formula": "CuF2", "space_group": "P2_1/c", "property": "relaxed structure and ground state", "method": {"name": "PBE", "program": "VASP 6.6.1", "in_general": "The crystal is relaxed with density functional theory in VASP, a plane-wave PAW code, using PBE, a GGA functional, with spin. DFT starts from a learned potential's guess (PET-MAD or PET-OMat) where that lies near the starting structure, and from the starting structure too where the guess goes far. A few collinear magnetic orders are tried wherever a moment survives, and the relaxation keeps the starting symmetry unless such an order lowers it. All this is at 0 K, for perfectly ordered crystals, without zero-point energy, spin–orbit coupling, a Hubbard U or long-range dispersion forces. VASP gives the energies, forces and stresses, and our own optimiser moves the atoms and the cell, with the stress corrected for the finite cutoff."}, "structure": {"cell": {"a": 3.448, "b": 4.614, "c": 5.363, "beta": 119.31}, "sites": [["Cu", "2a", 0, 0, 0], ["F", "4e", 0.2372, 0.203, 0.7897]], "relaxed_in": "PBE", "starting_structure": "a measured one from the Crystallography Open Database", "before_relaxation": {"space_group": "P2_1/c", "cell": {"a": 3.309, "b": 4.569, "c": 5.362, "beta": 121.11}, "sites": [["Cu", "2a", 0, 0, 0], ["F", "4e", 0.2558, 0.2032, 0.7951]]}}, "values": {"volume_Å3_per_atom": 12.4, "density_g_per_cm3": 4.53, "formation_energy_eV_per_atom": -1.517, "band_gap_eV": 0.74, "least_direct_gap_eV": 0.91, "magnetic_order": "antiferromagnetic", "net_spin_moment_μB_per_formula_unit": 0.0, "largest_atomic_spin_moment_μB": 0.63}, "measured": ["Measured at an unlisted temperature: a = 3.309 Å, b = 4.569 Å, c = 5.362 Å and β = 121.11° (Fischer et al., Journal of Physics and Chemistry of Solids 35, 1683, 1974; COD 1533167). The relaxed volume is 7.2% larger. In the measured cell, the relaxed fractional coordinates put every atom within 0.06 Å of its measured place."], "notes_on_the_results": {"notes": ["Relaxed CuF₂: space group P2_1/c, 6 atoms in the primitive cell, 12.40 Å³ per atom, 4.53 g/cm³", "Neighbours: Cu has 6 F (4 at 1.93 and 2 at 2.48 Å). F has 3 Cu (2 at 1.93 and 1 at 2.48 Å, the nearest two 133° apart). The shortest Cu–Cu distance is 3.45 Å.", "The strongest bonds, judged by their lengths, form layers, but the longer bonds between those, of which the shortest is Cu–F at 2.48 Å, add up to enough for the network to count as three-dimensional. They wouldn't if all were about 0.1 Å longer, so calling it three-dimensional says little about how firmly the layers hold.", "Formation energy: −1.517 eV per atom, from fcc Cu (space group Fm-3m) and F₂ molecules.", "Magnetism: antiferromagnetic, with no net moment. Spins are opposed in all of the Cu–Cu pairs at 3.45 Å and in all at 3.54 Å. The spins form alternating (1 0 −2) layers, 2.5 Å apart. The moments within atomic spheres, whose radii are about 0.4 of each atom's shortest bond and so grow with it, are Cu ±0.63 μB.", "This is the lowest state found from 12 collinear starts. On the structure relaxed from parallel spins, rougher runs with fewer k-points give the states these energies in meV per Cu, by the share of Cu–Cu pairs that are opposed: this order (all at 3.42 Å, all at 3.53 Å and none at 4.58 Å), −38; half at 3.42 Å, all at 3.53 Å and none at 4.58 Å, −34; none at 3.42 Å, all at 3.53 Å and none at 4.58 Å, −28; none at 3.42 Å, half at 3.53 Å and all at 4.58 Å, −22; parallel, 0. With each relaxed and with the full k-points, this state lies 44 meV per Cu below parallel spins. The list leaves out further states, from −21 up.", "Band gap (PBE): 0.74 eV, indirect. The least direct gap is 0.91 eV. That is in the zone of the magnetic cell, which is twice as large as the crystal's primitive cell and folds its bands."]}, "run_times": {"this_calculation": ["VASP, PBE single point, 17 runs: from 14 s (6 atoms, 72 k-points, spin-polarised, light settings) to 88 s (12 atoms, 100 k-points, spin-polarised, light settings) on 16 vCPUs, summing to 14 min.", "VASP, PBE single point (24 atoms, 50 k-points, spin-polarised, light settings): 93 s on 32 vCPUs (Intel Xeon).", "The learned potential PET-OMat, finite-difference Hessian to precondition DFT's relaxation, 4 runs: from 9 s to 12 s (both of those: 6 atoms) on 4 vCPUs (AMD EPYC), summing to 41 s.", "VASP, PBE relaxation, 4 runs (spin-polarised): from 2.4 min (6 atoms, 280 k-points, 4 steps) to 3.9 min (12 atoms, 72 k-points, 4 steps) on 16 vCPUs (AMD EPYC), summing to 11 min.", "VASP, PBE single point with band energies (12 atoms, 150 k-points, bands at 310 k-points, spin-polarised): 5.6 min on 16 vCPUs (AMD EPYC).", "Together these used 9.1 vCPU-hours."]}}